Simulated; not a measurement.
{"formula": "C5H6N4O", "space_group": "P2_1", "property": "refractive index and optical absorption", "method": {"name": "r²SCAN+rVV10 by independent particles, moved to HSE06's gap, without excitons, local fields, phonons or spin–orbit coupling", "program": "dft", "known_error": "In our tests on three crystals of molecules or rare-gas atoms the refractive index was 6 to 9% too high, partly because their relaxed cells are denser than the measured ones."}, "notes": ["Local fields, which are strong in a molecule or a molecular ion, would lower the index most along its bonds, and can halve the birefringence, though they hardly changed a carbonate's.", "The onsets rest on HSE06's gap, which is too narrow in such crystals, and leave out excitons, which lower a real edge and so take back much of that error, or reverse it. In our two tests, that gap lay 0.3 and 0.4 eV above the measured edge of absorption.", "Coordinates of k are in the reciprocal axes of the conventional cell.", "The remaining notes are on the crystal's structure and ground state.", "In a crystal of molecules, the gap in r²SCAN+rVV10 was typically 35 to 45% narrower than by G₀W₀ in our tests."], "structure": {"cell": {"a": 3.581, "b": 10.426, "c": 14.849, "beta": 93.48}, "sites": [["C", "2a", 0.007, 0, 0.3507], ["C", "2a", 0.1042, 0.8212, 0.4367], ["C", "2a", 0.1345, 0.2496, 0.9344], ["C", "2a", 0.1569, 0.1734, 0.011], ["C", "2a", 0.1631, 0.558, 0.7323], ["C", "2a", 0.1877, 0.0731, 0.4194], ["C", "2a", 0.2681, 0.8947, 0.5062], ["C", "2a", 0.391, 0.0901, 0.8534], ["C", "2a", 0.4138, 0.0134, 0.9311], ["C", "2a", 0.4789, 0.5455, 0.2336], ["H", "2a", 0.0191, 0.3461, 0.9357], ["H", "2a", 0.0578, 0.3182, 0.3035], ["H", "2a", 0.0564, 0.2063, 0.0745], ["H", "2a", 0.0775, 0.7179, 0.4434], ["H", "2a", 0.2288, 0.1753, 0.4105], ["H", "2a", 0.2717, 0.3831, 0.7902], ["H", "2a", 0.3183, 0.2028, 0.7001], ["H", "2a", 0.3669, 0.8531, 0.5702], ["H", "2a", 0.4368, 0.5156, 0.8533], ["H", "2a", 0.4792, 0.8051, 0.8046], ["H", "2a", 0.5049, 0.5846, 0.3678], ["H", "2a", 0.4705, 0.4174, 0.0707], ["O", "2a", 0.1929, 0.4006, 0.3165], ["O", "2a", 0.3664, 0.7193, 0.8176], ["N", "2a", 0.0285, 0.3731, 0.6407], ["N", "2a", 0.1914, 0.6827, 0.7349], ["N", "2a", 0.2516, 0.2087, 0.8557], ["N", "2a", 0.299, 0.0544, 0.0093], ["N", "2a", 0.2937, 0.4794, 0.7981], ["N", "2a", 0.3149, 0.0213, 0.497], ["N", "2a", 0.3152, 0.4338, 0.2321], ["N", "2a", 0.4769, 0.1229, 0.6946]], "relaxed_in": "r²SCAN+rVV10", "starting_structure": "a measured one from the Crystallography Open Database"}, "values": {"refractive_index_at_long_wavelengths": 1.89, "electronic_permittivity": 3.57, "refractive_index_at_589_nm": 1.99, "refractive_index_at_589_nm_by_polarisation": {"along a": 1.7, "perpendicular to the ab plane": 2.07, "along b": 2.18}, "birefringence_at_long_wavelengths": 0.393, "birefringence_at_589_nm": 0.479, "abbe_number": 9.1, "onset_of_direct_absorption_at_1_per_μm_eV": 3.26, "onset_above_band_gap_eV": 0.09, "onset_of_direct_absorption_at_10_per_μm_eV": 3.3, "direct_absorption_at_589_nm_per_μm": 0, "efficiency_of_an_ideal_solar_cell_0.5_μm_thick_by_direct_absorption_percent": 2.1}, "ground_state": {"method": "r²SCAN+rVV10", "program": "dft", "energy_above_hull_meV_per_atom": 293, "magnetic_order": "none"}, "notes_on_the_results": {"notes": ["Every transition is moved up by 0.92 eV, which makes the least direct gap 3.26 eV, as in HSE06. The band gap in HSE06 is 3.17 eV, and without phonons nothing is absorbed between the two.", "The transition across r²SCAN+rVV10's least direct gap, at the zone-boundary point k = (0.5, 0, 0), is weak: its Kane energy 2|p|²/m is 0.58 eV, as a mean over polarisations. That is summed over the 2 transitions within about 0.03 eV of the lowest. The first transition at that point whose mean Kane energy is 1 eV or more lies 2.23 eV higher. But absorption is strong just above that gap, so the transition across the least direct gap doesn't describe the edge.", "The polarisations' onsets lie close together: their spread, from where one reaches 1 per μm to where all do, is 0.06 eV.", "Up to 10 eV, the mean ε₂, smoothed by 0.1 eV, has 8 peaks, of which the lowest in energy and the most prominent are 6.0 at 3.5 eV, 4.1 at 5.3 eV, 3.4 at 6.5 eV and 3.6 at 7.2 eV.", "Sunlight (AM1.5G) offers 1.2 mA/cm² above the band gap of 3.17 eV, of which a film 500 nm thick on a mirror, with no reflection at its front, absorbs 0.8 by direct transitions. With only the radiative loss of a perfect absorber with that gap, a film's efficiency would be 2.1%.", "The remaining notes are on the crystal's structure and ground state.", "Its volume ends 8% smaller than in the measured structure from which it began. The calculation leaves out thermal and zero-point expansion.", "Another structure of this formula, a measured one (COD 2239991) in space group P2_1/c, made of separate C₅H₆ON₄ molecules whose atoms are bonded differently, lies 11 meV per atom below the crystal."]}, "run_times": {"this_property": ["HSE06 single point with band energies (64 atoms, 24 k-points, bands at 4 k-points): 64 s on 32 vCPUs (Intel Xeon).", "r²SCAN+rVV10 single point with independent-particle optics (64 atoms, 32 k-points, 247 bands, k·p interpolation between the k-points): 1.9 min on 16 vCPUs (Intel Xeon).", "r²SCAN+rVV10 single point with independent-particle optics (64 atoms, 32 k-points, 1 k-point for the optics, 81 empty bands): 67 s on 16 vCPUs (Intel Xeon).", "Together these used 82 vCPU-minutes."]}}